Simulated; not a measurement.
{"formula": "FeCl3", "space_group": "P312", "property": "effective masses", "method": {"name": "r²SCAN+U+rVV10 without spin–orbit coupling or phonons, as the bare bands' conductivity masses, averaged over each edge's carriers at 300 K", "program": "The DFT code and BoltzTraP2 26.3.1"}, "notes": ["A carrier's mass is the harmonic mean over directions.", "The distance to the next band is the least at one k-point, among the states within 0.1 eV of the edge.", "The moments are held in their order, which a real crystal may have lost at 300 K. Another order, even of nearly the same energy, can halve or double a heavy mass.", "Values are capped at 50 mₑ. A heavier mass is only rough, and the interpolation's noise can make it far too light.", "These masses can depend strongly on the U, and with the same U two codes differed by a quarter in one of our tests. Real carriers in such a crystal may hop as small polarons, which are left out.", "The remaining notes are on the crystal's structure and ground state.", "In our tests on five chlorides and bromides, the gap in r²SCAN with a U was up to 1.5 eV too narrow.", "r²SCAN+U+rVV10 can choose the wrong magnetic order, or give one to a crystal that really has none."], "caution": "Some of these results are doubtful; see the notes after them.", "structure": {"cell": {"a": 6.067, "c": 17.413}, "sites": [["Fe", "1a", 0, 0, 0], ["Fe", "1c", "1/3", "2/3", 0], ["Fe", "2g", 0, 0, 0.3324], ["Fe", "2i", "2/3", "1/3", 0.3326], ["Cl", "6l", 0.0219, 0.3336, 0.0785], ["Cl", "6l", 0.3331, 0.0199, 0.4107], ["Cl", "6l", 0.3337, 0.0225, 0.7462]], "relaxed_in": "r²SCAN+U+rVV10 (U = 2.5 eV on Fe)", "starting_structure": "a calculated one from the Open Quantum Materials Database"}, "values": {"electron_mass_mₑ": 12, "electron_masses_by_direction_mₑ": {"in the ab plane": 7.8, "along c": "over 50"}, "electron_density_of_states_mass_mₑ": 20, "effective_density_of_conduction_states_at_300_K_per_cm3": 2.3e+21, "distance_to_the_next_conduction_band_of_its_spin_eV": 0.0, "hole_mass_mₑ": 5.4, "hole_masses_by_direction_mₑ": {"in the ab plane": 3.6, "along c": "over 50"}, "hole_density_of_states_mass_mₑ": 9.4, "effective_density_of_valence_states_at_300_K_per_cm3": 7.2e+20, "distance_to_the_next_valence_band_of_its_spin_eV": 0.0}, "ground_state": {"method": "r²SCAN+U+rVV10", "program": "dft", "energy_above_hull_meV_per_atom": 0, "magnetic_order": "antiferromagnetic"}, "notes_on_the_results": {"notes": ["Electrons: 7.76 mₑ in the ab plane and over 44000 along c, with a harmonic mean of 11.6. Their density-of-states mass, with all bands and valleys, is 20.3 mₑ. Two bands of one spin meet at the edge, to within 5 meV.", "Holes: 3.58 mₑ in the ab plane and 410 along c, with a harmonic mean of 5.35. Their density-of-states mass, with all bands and valleys, is 9.39 mₑ. Two bands of one spin meet at the edge, to within 5 meV.", "The magnetic cell is twice as large as the crystal's primitive cell. That folds the bands, so the next band can be the same one, brought from another wavevector."], "on_the_method": {"known_error": "We have no test on magnets or on bands as narrow as its electrons' and holes', whose masses depend strongly on the functional and the U, and whose real carriers often hop as small polarons."}}, "run_times": {"this_property": ["r²SCAN+U+rVV10 single point with band energies, 8 runs (48 atoms, 48 k-points, spin-polarised): from 34 s (bands at 2 k-points) to 8.0 min (bands at 160 k-points) on 16 vCPUs (AMD EPYC), summing to 41 min.", "BoltzTraP2, band interpolation and Boltzmann transport (48 atoms, 90 bands, 145 irreducible k-points): 11 s on 4 vCPUs (AMD EPYC).", "Together these used 11 vCPU-hours."]}}